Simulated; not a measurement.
{"formula": "BaMg6Ag2", "space_group": "P4/mmm", "property": "optical response and colour of a metal", "method": {"name": "r²SCAN", "program": "dft", "known_error": "In our tests on 21 metals, its reflectance near 633 nm missed the measured one by 4 percentage points in the median, but by 19 to 28 in copper, TiN and AuAl₂, and in an earlier test by 38 in VN."}, "notes": ["The spectrum is that of independent particles, without local fields or spin–orbit coupling. The free electrons' damping isn't calculated, but taken as 0.1 eV. The transitions between bands are smeared by 0.1 eV, and their lifetimes, which would smooth peaks and dips, are left out.", "A reflectance is a flat surface's at normal incidence, and the colour is that of its mirror reflection in daylight. They and ε are means over polarisations. The film is free-standing and has that mean ε, and the sunlight is AM1.5G. The sphere is far smaller than the wavelength, and a value for a range is a mean over photon energy. The dip is the lowest clear local minimum from 390 to 750 nm, and its place is only rough.", "r²SCAN puts the filled d bands of Ag too high, so any transitions from them begin too low, in a true metal by some tenths of an eV.", "The lowest plasmon is taken as the first energy at which ε₁ rises through zero with an ε₂ under 2, or under 5 if that zero is sharp. The strongest peak of energy loss can lie far higher. Over 8 eV ε₁ often grazes zero, so the plasmon can be many eV wide, and another zero could have counted. Its energy hasn't been tested against measurement."], "values": {"unscreened_plasma_energy_of_free_electrons_eV": 5.9, "least_unscreened_plasma_energy_over_polarisations_eV": 4.62, "polarisation_of_plasmon_and_onset": "across c", "lowest_plasmon_eV": 9.37, "interband_onset_eV": null, "reflectance_percent": {"450 nm": 81, "550 nm": 78, "633 nm": 77, "650 nm": 78}, "permittivity_at_633_nm": {"ε1": -17, "ε2": 13}, "dip_in_reflectance": {"wavelength_nm": 610, "reflectance_percent": 76}, "interband_ε2": {"0.5 eV": 71, "0.75 eV": 56, "1 eV": 37, "1.25 eV": 32, "1.5 eV": 23, "2 eV": 13, "3 eV": 3.3, "5 eV": 1.4}, "plasmonic_quality_−ε1/ε2_at_633_nm": 1.3, "colour_CIELAB": {"L*": 91, "a*": 0, "b*": -3, "C*": 3}, "sunlight_absorbed_by_an_opaque_piece_percent": 19, "daylight_through_a_10_nm_film_percent": 27, "width_of_hyperbolic_range_eV": 0.0, "absorption_of_a_small_sphere_in_water_um2_per_um3": {"400 to 700 nm": 13, "700 to 1350 nm": 2.6}, "mean_interband_ε2_from_800_to_2500_nm": 42}, "structure": {"cell": {"a": 4.616, "c": 10.511}, "sites": [["Ba", "1a", 0, 0, 0], ["Mg", "1b", 0, 0, 0.5], ["Mg", "1d", 0.5, 0.5, 0.5], ["Mg", "4i", 0, 0.5, 0.2947], ["Ag", "2h", 0.5, 0.5, 0.1379]], "relaxed_in": "r²SCAN", "starting_structure": "a calculated one from the Alexandria database"}, "ground_state": {"method": "r²SCAN", "program": "dft", "energy_above_hull_meV_per_atom": 46, "magnetic_order": "none"}, "notes_on_the_results": {"notes": ["The free electrons' plasma energy is 5.90 eV (6.4 across c and 4.6 along c). The plasmon is given for light polarised across c, where the crystal conducts best. With the transitions between bands, the lowest plasmon lies at 9.37 eV, where that polarisation's ε₁ rises through zero and ε₂, with the free electrons' part, is 0.55.", "Up to 8 eV, the mean ε₂ of the transitions between bands has a local peak of 1.5 at 5.3 eV. For light polarised across c, the ε₂ of the transitions between bands is already over 1 at 0.3 eV, the lowest energy that is looked at, so no onset is given. A clear window, in which it stays under 1 just above the plasmon, is looked for only where the plasmon lies under 5 eV.", "At 633 nm, depending on the polarisation, it reflects 79% across c and 72% along c, a contrast of 7 points.", "Between 0.5 and 5 eV, a small sphere of it in water absorbs with its most prominent peak at 4.31 eV, where its cross-section for each volume is 346 μm² per μm³ and ε is −3.9 + 1.2i for the polarisation that absorbs most. The sphere's plasmon needs ε₁ near −3.5 and a small ε₂."]}, "run_times": {"this_property": ["r²SCAN single point with independent-particle optics (9 atoms, 256 k-points, 128-point k-mesh for the optics, 126 bands, k·p interpolation between the k-points): 83 s on 4 vCPUs (AMD EPYC)."]}}